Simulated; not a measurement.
{"formula": "ZrSnO4", "space_group": "Cmmm", "property": "quasiparticle band gap", "method": {"name": "G₀W₀ from r²SCAN, without phonons or spin–orbit coupling, but for the values that name the coupling", "program": "dft", "known_error": "In our tests on 47 oxides of early transition metals, G₀W₀ from r²SCAN was nearly always too wide: by 0.3 eV on average against ten band gaps, and by 1.2 against 37 edges of absorption. With Ti, V or Cr that is probably partly because our basis is incomplete."}, "notes": ["For the gap with spin–orbit coupling, each band edge is moved as the coupling moves it in r²SCAN.", "Excitons absorb light below this gap: by some tens of meV in a covalent semiconductor, by up to several tenths of an eV in an oxide, and by 1 to 4 eV where molecular ions or separate groups, such as NO₂⁻ or VO₄³⁻, hold them.", "The DFT code gives the quasiparticle levels, and our own scripts extrapolate them in plane waves and k-points and interpolate them onto a denser mesh of k-points."], "caution": "The crystal's structure or ground state is in some doubt; see the notes after the results.", "values": {"band_gap_eV": 4.36, "gap_type": "direct", "valence_top_at": "Γ", "conduction_bottom_at": "Γ", "least_direct_gap_eV": 4.36, "numerical_error_eV": 0.07, "quasiparticle_weight_at_valence_top": 0.77, "quasiparticle_weight_at_conduction_bottom": 0.83, "gap_between_the_same_states_in_r²SCAN_eV": 2.84, "gap_between_the_same_states_with_bare_exchange_eV": 12.9, "band_gap_with_spin_orbit_eV": 4.37, "least_direct_gap_with_spin_orbit_eV": 4.37}, "structure": {"cell": {"a": 6.799, "b": 6.866, "c": 3.218}, "sites": [["Zr", "2a", 0, 0, 0], ["Sn", "2c", 0.5, 0, 0.5], ["O", "4h", 0.1965, 0, 0.5], ["O", "4i", 0, 0.3076, 0]], "relaxed_in": "r²SCAN", "starting_structure": "a calculated one from the Alexandria database"}, "ground_state": {"method": "r²SCAN", "program": "dft", "energy_above_hull_meV_per_atom": 41, "band_gap_eV": 2.84, "band_gap_with_spin_orbit_eV": 2.84, "magnetic_order": "none"}, "notes_on_the_results": {"notes": ["On 105 k-points, with the screening and the empty bands cut off at 100 eV, G₀W₀'s gap is an unconverged 3.98 eV. Extrapolating the mesh, from 54 and 105 points, changes that by −0.01 eV. Extrapolating the basis, by runs with harder PAW files and cutoffs of up to 400 eV on a coarser mesh, and by a remainder that is fitted to higher cutoffs in small cells, changes it by +0.38 eV. The numerical error is about ±0.07 eV, mostly from the basis.", "Spin–orbit coupling changes r²SCAN's gap by under 0.02 eV.", "The remaining notes are on the crystal's structure and ground state.", "Learned potentials relaxed some other structures of this formula and put them higher, and DFT didn't calculate them, so one may still be lower."]}, "run_times": {"this_property": ["G₀W₀@r²SCAN quasiparticle energies with their ground state, 6 runs (6 atoms): from 4 s (8 k-points, 196 bands, 100 eV screening cutoff) to 39 s (8 k-points, 1,393 bands, 400 eV screening cutoff) on 4 vCPUs, summing to 1.7 min.", "r²SCAN single point with band energies (6 atoms, 128 k-points, bands at 35 k-points): 7 s on 4 vCPUs (Intel Xeon Platinum 8488C).", "r²SCAN+SOC single point with band energies (6 atoms, 128 k-points, with a search for the band edges over many further k-points): 13 s on 16 vCPUs (AMD EPYC).", "Together these used 11 vCPU-minutes."]}}